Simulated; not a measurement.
{"formula": "Sc4AlN2S", "space_group": "P-6m2", "property": "optical response and colour of a metal", "method": {"name": "r²SCAN", "program": "dft", "known_error": "In our tests on 21 metals, its reflectance near 633 nm missed the measured one by 4 percentage points in the median, but by 19 to 28 in copper, TiN and AuAl₂, and in an earlier test by 38 in VN."}, "notes": ["The spectrum is that of independent particles, without local fields or spin–orbit coupling. The free electrons' damping isn't calculated, but taken as 0.1 eV. The transitions between bands are smeared by 0.1 eV, and their lifetimes, which would smooth peaks and dips, are left out.", "A reflectance is a flat surface's at normal incidence, and the colour is that of its mirror reflection in daylight. They and ε are means over polarisations. The film is free-standing and has that mean ε, and the sunlight is AM1.5G. The sphere is far smaller than the wavelength, and a value for a range is a mean over photon energy. The dip is the lowest clear local minimum from 390 to 750 nm, and its place is only rough.", "The lowest plasmon is taken as the first energy at which ε₁ rises through zero with an ε₂ under 2, or under 5 if that zero is sharp. The strongest peak of energy loss can lie far higher. Over 8 eV ε₁ often grazes zero, so the plasmon can be many eV wide, and another zero could have counted. Its energy hasn't been tested against measurement."], "structure": {"cell": {"a": 3.291, "c": 13.062}, "sites": [["Sc", "2g", 0, 0, 0.3645], ["Sc", "2h", "1/3", "2/3", 0.18], ["Al", "1a", 0, 0, 0], ["N", "2i", "2/3", "1/3", 0.2744], ["S", "1d", "1/3", "2/3", 0.5]], "relaxed_in": "r²SCAN", "starting_structure": "a calculated one from the Open Quantum Materials Database"}, "values": {"unscreened_plasma_energy_of_free_electrons_eV": 3.41, "least_unscreened_plasma_energy_over_polarisations_eV": 1.13, "polarisation_of_plasmon_and_onset": "across c", "lowest_plasmon_eV": 14.37, "interband_onset_eV": null, "reflectance_percent": {"450 nm": 38, "550 nm": 41, "633 nm": 39, "650 nm": 39}, "permittivity_at_633_nm": {"ε1": 4.9, "ε2": 10}, "dip_in_reflectance": {"wavelength_nm": 620, "reflectance_percent": 39}, "interband_ε2": {"0.5 eV": 21, "0.75 eV": 19, "1 eV": 8.7, "1.25 eV": 17, "1.5 eV": 11, "2 eV": 10, "3 eV": 6.2, "5 eV": 7.7}, "colour_CIELAB": {"L*": 70, "a*": -5, "b*": 3, "C*": 5}, "sunlight_absorbed_by_an_opaque_piece_percent": 55, "daylight_through_a_10_nm_film_percent": 36, "width_of_hyperbolic_range_eV": 0.0, "absorption_of_a_small_sphere_in_water_um2_per_um3": {"400 to 700 nm": 21, "700 to 1350 nm": 8.4}, "mean_interband_ε2_from_800_to_2500_nm": 15}, "ground_state": {"method": "r²SCAN", "program": "dft", "energy_above_hull_meV_per_atom": 86, "magnetic_order": "none"}, "notes_on_the_results": {"notes": ["The free electrons' plasma energy is 3.41 eV (4.1 across c and 1.1 along c). The plasmon is given for light polarised across c, where the crystal conducts best. That polarisation's ε₁ first rises through zero at 1.07 eV, but with an ε₂ of 13 that is too damped to count as a plasmon. The lowest zero that is sharp, or has little loss, is the plasmon at 14.37 eV.", "Up to 8 eV, the mean ε₂ of the transitions between bands has local peaks of 17 at 1.3 eV, 13 at 2.4 eV and 8.7 at 5.6 eV. For light polarised across c, the ε₂ of the transitions between bands is already over 1 at 0.3 eV, the lowest energy that is looked at, so no onset is given. A clear window, in which it stays under 1 just above the plasmon, is looked for only where the plasmon lies under 5 eV.", "At 633 nm, depending on the polarisation, it reflects 37% across c and 42% along c, a contrast of 5 points.", "Between 0.5 and 5 eV, a small sphere of it in water absorbs with its most prominent peak at 2.93 eV, where its cross-section for each volume is 32 μm² per μm³ and ε is 0.50 + 6.2i for the polarisation that absorbs most. By 5 eV that cross-section has risen further, to 40. The sphere's plasmon needs ε₁ near −3.5 and a small ε₂.", "From 1.24 eV to 1.79 eV, ε₁ is negative for one polarisation and positive for another, and that is the widest of several such stretches. But to count as hyperbolic it has to be larger in size than ε₂ in both, and no such range is 0.05 eV wide. Within that stretch it comes nearest at 1.44 eV, where ε is −7.7 + 14i across c and 16 + 8.4i along c."]}, "run_times": {"this_property": ["r²SCAN single point with independent-particle optics (8 atoms, 676 k-points, 91 bands, k·p interpolation between the k-points): 79 s on 4 vCPUs (Intel Xeon)."]}}